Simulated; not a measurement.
{"formula": "NaCa2PuBr8", "space_group": "P2/m", "property": "relaxed structure and formation energy", "method": {"name": "r²SCAN+rVV10", "program": "dft", "known_error": "On compounds of Pa to Cm in our tests, with or without rVV10, it missed over 50 measured formation enthalpies by 0.07 to 0.08 eV per atom and 147 volumes by 2.2% on average."}, "notes": ["A learned potential took the relaxation's first steps, and DFT finished it. No distortion of lower symmetry was looked for, except any that an order of spins or orbitals brings, so the crystal may be unstable against one.", "The values with spin–orbit coupling rest on a further run, with no atom moved and the spins started along c. All the others leave it out. With Pa to Cm we haven't tested the coupling's effect on the formation energy against measurement, and it can differ much between functionals and between programs.", "The hull is built from a list of measured and predicted phases of these elements, in the same method. Most of those were relaxed by a learned potential and then loosely by DFT, which in a few left the potential's cell as it was.", "In our tests the cohesive energies of Th to Cm missed by up to 1 eV per atom.", "The density takes Pu's mass number as 244.", "A label such as Br1 counts that element's sites, in the structure's order.", "The formation energy is relative to bcc Na, fcc Ca, distorted δ-Pu (not its usual form, antiferromagnetic in r²SCAN+rVV10, unlike the real metal) and solid Br₂.", "Our list of phases has no other structure of this formula, so none was compared.", "A partly filled 5f shell has several states in r²SCAN, and a calculation can end in one that is up to 0.1 eV per atom above the lowest, with another gap and another ranking of the magnetic orders.", "The moments on plutonium are the spins alone, without the orbital moment, which opposes the spin and is usually as large or larger. The real moments on plutonium, and their order, may be quite different, or they may vanish. With five 5f electrons plutonium's real moment is about 1 μB at most, and with six it is zero, so a larger spin here doesn't mean a larger real moment.", "Plutonium has no stable isotope, so this crystal is radioactive.", "With spin–orbit coupling a gap in r²SCAN+rVV10 is usually too narrow, so it needn't be nearer the real one than the gap without.", "r²SCAN+rVV10 can choose the wrong magnetic order, or give one to a crystal that really has none."], "caution": "Some of these results are doubtful; see the notes after them.", "structure": {"cell": {"a": 6.505, "b": 8.665, "c": 6.89, "beta": 90.1}, "sites": [["Na", "1a", 0, 0, 0], ["Ca", "2l", 0.5, 0.2389, 0.5], ["Pu", "1b", 0, 0.5, 0], ["Br", "2m", 0.2566, 0, 0.3418], ["Br", "2n", 0.2567, 0.5, 0.3455], ["Br", "4o", 0.2451, 0.2554, 0.8439]], "relaxed_in": "r²SCAN+rVV10", "before_relaxation": {"source": "a calculated one from the Alexandria database", "space_group": "P2/m", "cell": {"a": 6.766, "b": 8.772, "c": 6.981, "beta": 90.14}, "sites": [["Na", "1a", 0, 0, 0], ["Ca", "2l", 0.5, 0.2407, 0.5], ["Pu", "1b", 0, 0.5, 0], ["Br", "2m", 0.2721, 0, 0.3359], ["Br", "2n", 0.2699, 0.5, 0.3315], ["Br", "4o", 0.2353, 0.2624, 0.8342]]}}, "values": {"formation_energy_eV_per_atom": -2.063, "energy_above_hull_meV_per_atom": 32, "cohesive_energy_eV_per_atom": 3.82, "band_gap_eV": 1.11, "gap_is_direct": true, "least_direct_gap_eV": 1.11, "density_g_per_cm3": 4.22, "volume_Å3_per_atom": 32.36, "magnetic_order": "ferromagnetic", "kind_of_order_is_decided_in_this_method": false, "net_moment_μB_per_formula_unit": 5.0, "formation_energy_with_spin_orbit_eV_per_atom": -2.051, "band_gap_with_spin_orbit_eV": 0.89, "dimensions_of_bonding": 3, "is_polar": false, "nearest_neighbours_Å": {"Ca–Br": 2.82, "Pu–Br": 2.86, "Na–Br": 2.88}, "neighbours": {"Na": "6 Br (2 at 2.88 and 4 at 2.93 Å) [NaBr₆ octahedron, angles 82 to 98°]", "Ca": "6 Br (2 at 2.82, 2 at 2.90 and 2 at 2.96 Å) [CaBr₆ octahedron, angles 80 to 97°]", "Pu": "6 Br (4 at 2.86 and 2 at 2.91 Å) [PuBr₆ octahedron, angles 84 to 96°]", "Br1": "2 Ca at 2.82 Å and 1 Na at 2.88 Å", "Br2": "1 Pu at 2.91 Å and 2 Ca at 2.96 Å", "Br3": "1 Pu at 2.86 Å, 1 Ca at 2.90 Å and 1 Na at 2.93 Å"}, "lowest_mixture_of_other_formulas": [{"formula": "CaBr2", "space_group": "R-3m", "share_of_atoms": 0.5, "formation_energy_eV_per_atom": -2.298, "structure_is_from": "Alexandria"}, {"formula": "PuBr3", "space_group": "C2/m", "share_of_atoms": 0.333, "formation_energy_eV_per_atom": -1.936, "structure_is_from": "the Materials Project"}, {"formula": "NaBr", "space_group": "Fm-3m", "share_of_atoms": 0.167, "formation_energy_eV_per_atom": -1.8, "structure_is_from": "the Materials Project"}], "energy_above_that_mixture_meV_per_atom": 32}, "notes_on_the_results": {"notes": ["Another state ties with parallel spins, which are shown by convention.", "The lowest orders that were compared lie within 1 meV per magnetic atom of each other, so in this method the crystal would order only below about 10 K, if at all, unless other pairs of spins couple more strongly.", "Through its 6 Br, Na shares edges with 2 Pu, and corners with 8 Ca. Through its 6 Br, Ca shares edges with 2 Ca, and corners with 4 Na and 4 Pu. Through its 6 Br, Pu shares edges with 2 Na, and corners with 8 Ca.", "The CaBr₂ in the mixture lies 7 meV per atom below a measured form, which is in space group Pnnm (COD 4031227).", "The magnetic order is undecided, since the lowest states are too close to rank with confidence.", "The band gap is direct, at the zone-boundary point k = (0.5, 0, 0). Both edges of the gap belong to the majority spin. The valence bands are as high at the zone-boundary point k = (0, 0.5, 0), to within 0.01 eV. r²SCAN puts the filled 5f levels of plutonium too high and the empty ones too low, so the real gap may be much wider than r²SCAN's, as it was by 1.5 to 2 eV in our tests of three dioxides. Here k is in the reciprocal axes of the conventional cell."]}, "run_times": {"relaxation_and_ground_state": ["The learned potential PET-OMat, first guess at the structure, which DFT may not use (12 atoms): 9 s on 4 vCPUs (AMD EPYC).", "r²SCAN+rVV10 single point, 5 runs (12 atoms, spin-polarised): from 66 s (3×3×3 k-mesh, light settings) to 2.4 min (24 k-points) on 4 vCPUs (Intel Xeon), summing to 7.0 min.", "r²SCAN+rVV10 single point, 9 runs (spin-polarised): from 16 s (24 atoms, 12 k-points, light settings) to 84 s (24 atoms, 48 k-points) on 16 vCPUs, summing to 5.3 min.", "r²SCAN+rVV10 relaxation (12 atoms, 24 k-points, spin-polarised, 10 steps): 2.4 min on 16 vCPUs (Intel Xeon).", "r²SCAN+rVV10 single point with band energies, 3 runs (12 atoms, spin-polarised): from 28 s (3×3×3 k-mesh, bands at 13 k-points) to 51 s (96 k-points, bands at 69 k-points) on 16 vCPUs, summing to 1.9 min.", "r²SCAN+rVV10+SOC single point with band energies, 2 runs (12 atoms, 3×3×3 k-mesh): 2.4 min (bands at 13 k-points) and 9.1 min (with a search for the band edges over many further k-points) on 16 vCPUs (Intel Xeon).", "Together these used 6.1 vCPU-hours."]}}